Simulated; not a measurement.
{"material": "Er on Cd₂SeTe(110)", "family": "semiconductors under one contact", "design": {"semiconductor": "Cd2SeTe", "face": "(110)", "contact": "Er"}, "name": "Er on Cd₂SeTe(110)", "semiconductor": "Cd2SeTe", "semiconductor_face": "(110)", "contact": "Er", "contact_structure": "hcp", "contact_space_group": "P6_3/mmc", "spin": "none, so any magnetic order is left out", "terminating_element": null, "segregated_element": null, "method": "Periodic cells of alternating semiconductor and contact, each with two interfaces and its own orientation of the contact, which takes the strain. The learned potential PET-MAD chose each cell's endings and arrangement. Our DFT code then relaxed all but the semiconductor's middle in r²SCAN (PAW, 480 eV). A barrier joins r²SCAN's Fermi level to the bulk's HSE06 band edges through the electrostatic potential in that middle, with spin–orbit coupling in the valence edge. It and the interface energy are means of the cell's two interfaces. The interface energy is against the bulk semiconductor and the strained contact, whose strain energy is the learned potential's, at the chemical potentials given, which are in the middle of any range that is left free, and against the pure element for any added atoms. That with no reservoir has each cell at the potentials that favour it least, of those that the two crystals allow with the difference between the two mixed elements held as given. A relaxation has settled once its forces are under 0.12 eV/Å and the next step promises under 0.03 eV, or once they are under 0.35 eV/Å and two steps have gained under 0.03 eV.", "check_against_measurements": {"summary": "The calculated electron barriers were compared with 84 published values, for cleanly laid metals and a few silicides on 16 semiconductors, and their difference between two semiconductors under one contact was 0.42 eV off (root mean square), or 0.38 eV without two partly finished cases. Diamond, SiC, GaN and ZnO were then set aside, as their barriers had been 0.6 to 1.2 eV off in separate checks of changing the contact, and on the other eleven it was 0.30 eV off, against 0.58 eV for predicting none, with barriers that were 0.16 eV too low on average, and nearly 0.4 eV on ZnS, ZnTe and CdTe. The difference between two contacts on one III–V crystal was worse than predicting none, and so was that between two nitrides or other such compounds on Si or Ge. On Ge, counting a later comparison, six of the seven contacts that were calculated under 0.35 eV measure 0.49 to 0.60. The ordered alloys, InAs, GaSb, AlSb, AlP, BP, BAs, BeTe, CdSe, the polar faces of CdS, compound contacts on any of these but Si and Ge, hole barriers, interface energies and the effect of changing the face are unchecked.", "properties": {"electron barrier": {"bar": "missed, with an error in a change of 0.42 eV, against a bar of 0.40 and 1.50 for predicting no change, once two partly finished cases are counted", "least_change_taken_as_resolved": "0.45 eV"}}, "failed": {"a barrier's change between two contacts on one III–V crystal": "an error in a change of 0.22 eV, against a bar of 0.40 and 0.17 for predicting no change", "a barrier's change between two nitrides or other such compounds on Si or Ge": "an error in a change of 0.36 eV, against a bar of 0.40 and 0.26 for predicting no change"}}, "known_limit": "Where our DFT code holds a lanthanide's 4f shell in the core, it uses pslibrary's PAW files with an added f projector. That projector was set by agreement with VASP, so a repeat in VASP isn't wholly independent.", "notes": ["the 4f electrons of Er are held in the core, as for a trivalent atom", "every interface is clean and at 0 K; the search lets the outer 3 to 4 Å of each crystal mix, which for a reactive metal can take up most or all of the contact, as that may be only 11 Å thick", "the search is short and can miss the lowest arrangement, and the barriers have no image lowering or band bending", "the k-mesh is shifted to leave out the zone's centre, so states at a band's very edge aren't sampled; a negative barrier means that the Fermi level lies in the band, and its size is rough", "VASP supplied the band edges' small steps from the k-mesh to the true extrema, and the spin–orbit shift", "the learned potential was given Y in place of Er", "the two mixed elements' chemical potentials differ as the energies of formation of CdSe and CdTe do, or as nearly as the contact allows", "Cd₂SeTe is an ordered crystal, which stands for the alloy with equal parts", "a parent compound's calculated gap is 0.2 to 0.4 eV too narrow, so this crystal's is probably narrower than the real alloy's"], "caution": "Some of these results are doubtful; see the notes after them.", "electron_barrier_eV": -0.52, "hole_barrier_eV": 1.61, "hse06_band_gap_eV": 1.1, "interface_energy_J_per_m2": -2.83, "interface_energy_with_no_reservoir_J_per_m2": -2.36, "values_are": "means over the cells", "cells_without_a_result": 0, "barrier_standard_error_eV": 0.14, "barrier_standard_error_is": "from the 0.14 eV by which such a contact's cells usually scatter", "chemical_potentials_against_the_elements_eV": {"Cd": -0.55, "Se": -0.95, "Te": -0.55, "Er": 0.0}, "cells": [{"contact_face": "(10-10)", "contact_strains_percent": [2.4, -6.5], "area_angstrom2": 56.9, "formula": "Cd21Er23Se14Te13", "electron_barrier_eV": -0.52, "hole_barrier_eV": 1.61, "interface_energy_J_per_m2": -2.83, "rough_electron_barriers_at_the_semiconductors_upper_and_lower_faces_from_the_field_in_its_middle_eV": [-0.59, -0.44], "depth_of_the_deepest_atom_whose_bonding_differs_from_the_bulks_angstrom": 4.2, "k_mesh": [4, 4, 1], "largest_force_eV_per_angstrom": 0.075, "relaxation_settled": true, "thickest_mixed_layer_angstrom": 5.3, "contact_atoms": 23, "contact_atoms_over_3.6_angstrom_from_the_semiconductors": 5, "structure_from_the_learned_potential": {"lattice_angstrom": [[0.0, 6.324, 0.0], [-9.002, 0.0, 0.0], [1.535, -1.5, 38.808]], "species": ["Er", "Er", "Er", "Er", "Er", "Cd", "Cd", "Te", "Er", "Se", "Te", "Te", "Er", "Er", "Se", "Se", "Er", "Te", "Te", "Cd", "Cd", "Se", "Cd", "Se", "Cd", "Cd", "Te", "Cd", "Te", "Se", "Cd", "Se", "Cd", "Cd", "Te", "Cd", "Te", "Se", "Cd", "Se", "Cd", "Cd", "Te", "Cd", "Te", "Se", "Cd", "Se", "Cd", "Cd", "Te", "Cd", "Cd", "Er", "Se", "Er", "Er", "Te", "Er", "Se", "Se", "Er", "Er", "Er", "Er", "Er", "Er", "Er", "Er", "Er", "Er"], "cartesian_positions_angstrom": [[0.297, 2.392, -19.084], [-5.284, 3.646, -18.386], [-3.201, 0.539, -18.984], [-1.84, 4.152, -16.865], [-7.304, 6.066, -16.975], [-7.671, 2.775, -16.285], [-1.251, 1.055, -16.725], [-4.578, 4.892, -15.391], [-4.392, 1.665, -15.505], [-0.015, 5.089, -14.883], [-6.699, 1.8, -13.388], [-2.25, 1.915, -13.34], [-6.896, 4.976, -12.975], [-2.097, 5.087, -12.94], [-4.503, 4.978, -11.315], [0.005, 4.763, -11.201], [-4.488, 2.071, -11.249], [-6.723, 1.697, -9.175], [-2.289, 1.679, -9.157], [0.007, 6.278, -9.025], [-4.514, 0.053, -8.477], [-4.509, 4.605, -6.64], [-6.83, 3.224, -6.768], [-0.004, 4.79, -6.804], [-2.185, 3.23, -6.765], [-4.501, 6.213, -4.5], [-6.751, 1.58, -4.5], [0.0, 6.213, -4.5], [-2.25, 1.58, -4.5], [-4.501, 4.744, -2.25], [-6.751, 3.273, -2.25], [0.0, 4.744, -2.25], [-2.25, 3.273, -2.25], [-4.501, 6.213, 0.0], [-6.751, 1.58, 0.0], [0.0, 6.213, 0.0], [-2.25, 1.58, 0.0], [-4.501, 4.744, 2.25], [-6.751, 3.273, 2.25], [0.0, 4.744, 2.25], [-2.25, 3.273, 2.25], [-4.501, 6.213, 4.5], [-6.751, 1.58, 4.5], [0.0, 6.213, 4.5], [-2.25, 1.58, 4.5], [-5.03, 5.172, 7.042], [-6.635, 3.068, 6.725], [0.122, 4.669, 6.671], [-2.039, 2.898, 7.167], [-1.361, 0.155, 7.871], [-7.42, 2.006, 9.265], [-3.919, 6.783, 9.141], [-3.884, 3.639, 9.236], [-6.905, 5.242, 9.288], [-6.192, 5.51, 12.073], [-1.548, 1.953, 10.51], [-5.37, 1.975, 11.625], [-0.746, 5.083, 10.508], [-3.349, 5.199, 12.058], [-8.81, 2.248, 12.796], [-5.097, 2.745, 14.342], [0.218, 5.732, 13.297], [1.145, 2.815, 15.373], [-5.45, 5.899, 14.859], [-2.382, 1.789, 14.17], [0.892, -0.258, 16.756], [-4.786, 2.337, 17.153], [-2.22, 5.069, 16.066], [-1.379, 2.056, 17.896], [1.347, 3.894, 19.005], [-4.7, 5.476, 18.472]]}, "structure_relaxed_in_r2scan": {"lattice_angstrom": [[0.0, 6.324, 0.0], [-9.002, 0.0, 0.0], [1.558, -1.637, 38.504]], "species": ["Er", "Er", "Er", "Er", "Er", "Cd", "Cd", "Te", "Er", "Se", "Te", "Te", "Er", "Er", "Se", "Se", "Er", "Te", "Te", "Cd", "Cd", "Se", "Cd", "Se", "Cd", "Cd", "Te", "Cd", "Te", "Se", "Cd", "Se", "Cd", "Cd", "Te", "Cd", "Te", "Se", "Cd", "Se", "Cd", "Cd", "Te", "Cd", "Te", "Se", "Cd", "Se", "Cd", "Cd", "Te", "Cd", "Cd", "Er", "Se", "Er", "Er", "Te", "Er", "Se", "Se", "Er", "Er", "Er", "Er", "Er", "Er", "Er", "Er", "Er", "Er"], "cartesian_positions_angstrom": [[0.342, 2.475, -18.942], [-5.222, 3.742, -18.278], [-3.131, 0.691, -18.867], [-1.867, 4.232, -16.881], [-7.34, 6.031, -16.941], [-7.619, 2.771, -16.213], [-1.236, 1.105, -16.597], [-4.545, 4.825, -15.184], [-4.369, 1.608, -15.508], [-0.049, 5.126, -14.83], [-6.687, 1.786, -13.307], [-2.271, 1.849, -13.225], [-6.906, 4.983, -13.019], [-2.097, 5.061, -12.94], [-4.521, 4.971, -11.262], [0.012, 4.72, -11.218], [-4.507, 2.151, -11.277], [-6.702, 1.642, -9.136], [-2.328, 1.628, -9.127], [-0.006, 6.265, -9.112], [-4.521, -0.093, -8.614], [-4.509, 4.597, -6.617], [-6.832, 3.226, -6.803], [-0.008, 4.796, -6.804], [-2.186, 3.225, -6.803], [-4.501, 6.213, -4.5], [-6.751, 1.58, -4.5], [0.0, 6.213, -4.5], [-2.25, 1.58, -4.5], [-4.501, 4.744, -2.25], [-6.751, 3.273, -2.25], [0.0, 4.744, -2.25], [-2.25, 3.273, -2.25], [-4.501, 6.213, 0.0], [-6.751, 1.58, 0.0], [0.0, 6.213, 0.0], [-2.25, 1.58, 0.0], [-4.501, 4.744, 2.25], [-6.751, 3.273, 2.25], [0.0, 4.744, 2.25], [-2.25, 3.273, 2.25], [-4.501, 6.213, 4.5], [-6.751, 1.58, 4.5], [0.0, 6.213, 4.5], [-2.25, 1.58, 4.5], [-5.081, 5.241, 7.031], [-6.681, 3.096, 6.751], [0.106, 4.678, 6.651], [-2.0, 2.893, 7.245], [-1.274, 0.217, 7.921], [-7.319, 2.039, 9.33], [-3.946, 6.911, 9.076], [-3.9, 3.728, 9.165], [-6.86, 5.229, 9.324], [-6.123, 5.508, 12.029], [-1.582, 2.058, 10.444], [-5.222, 2.112, 11.641], [-0.629, 5.16, 10.565], [-3.315, 5.316, 11.89], [-9.025, 2.296, 12.78], [-5.566, 2.106, 14.388], [0.291, 5.87, 13.318], [0.889, 3.012, 15.333], [-5.172, 5.244, 14.751], [-2.605, 2.001, 14.108], [1.184, -0.166, 16.612], [-4.774, 2.212, 17.053], [-1.981, 5.117, 16.127], [-1.266, 2.019, 17.824], [1.352, 3.868, 18.802], [-4.684, 5.365, 18.321]]}}], "notes_on_the_results": {"notes": ["in cell 1 the two interfaces together are rich in the semiconductor's anions, as the search could choose among a face's endings and add atoms; a real contact with fewer to draw on could have another barrier", "at electron barriers under 0.14 eV the Fermi level is inside r²SCAN's own conduction band, whose electrons may hold the barrier up", "in its cell the two crystals have mixed, so the interface isn't abrupt: the barrier there is that of the mixed layer found, and not of the contact's own crystal and face, and the interface energy includes the heat of that reaction, as far as this thin cell and short search let it go", "the search could add or remove atoms at the chemical potentials given, as if from a reservoir, and the interface energy includes what that gained; had the two crystals been their only source, with pure elements left over or the alloy's proportions shifted, the same cells would give −2.36 J/m², or less if those elements reacted in turn", "in cell 1 the thin contact has sheared, changed its structure or lost its order, as most atoms in its middle have left its crystal's sites, and the interface energy includes what that gained", "the learned potential has this contact's own cell up to 4% from r²SCAN's, so its choice of cells, and the strain energy that the interface energy rests on, are less sure"]}, "run_times": ["structure search with the learned potential PET-MAD, 5 runs (71 to 150 atoms): 455 to 925 s each on 16 vCPUs (AMD EPYC).", "r²SCAN relaxation in our DFT code (71 atoms): 131 s on 16 vCPUs (AMD EPYC).", "r²SCAN single point in our DFT code (71 atoms): 384 s on 16 vCPUs (AMD EPYC)."]}